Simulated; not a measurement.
{"formula": "CaYAgTeSe2", "space_group": "Cmcm", "property": "lattice thermal conductivity", "of": {"temperature_K": 300}, "method": {"name": "harmonic phonons by finite displacements in r²SCAN+rVV10", "program": "Our DFT code for the forces and phonopy 4.13 for the interpolation, with our own scripts for the force constants and sums", "known_error": "In our tests of r²SCAN, 11 of 136 crystals with a measured structure had an imaginary mode, and in 7 crystals whose lowest mode was at 20i to 73i cm⁻¹, VASP's lay within 9 cm⁻¹ of it."}, "notes": ["Wavevectors q are in the reciprocal axes of the conventional cell. After ≡ comes the shortest equivalent one.", "The values leave out spin–orbit coupling.", "The remaining notes are on the crystal's structure and ground state.", "r²SCAN+rVV10 puts Cu's and Ag's filled d levels too high, so such a compound's gap is typically 0.6 to 1.1 eV too narrow, and can close."], "structure": {"cell": {"a": 4.095, "b": 13.902, "c": 11.134}, "sites": [["Ag", "4c", 0, 0.4795, 0.25], ["Ca", "4c", 0, 0.7851, 0.25], ["Y", "4a", 0, 0, 0], ["Te", "4c", 0, 0.1114, 0.25], ["Se", "8f", 0, 0.3634, 0.0665]], "relaxed_in": "r²SCAN+rVV10", "starting_structure": "a calculated one from the Open Quantum Materials Database"}, "values": {"conductivity_W_per_m_K": null}, "ground_state": {"method": "r²SCAN+rVV10", "program": "our DFT code", "energy_above_hull_meV_per_atom": 98, "magnetic_order": "none"}, "notes_on_the_results": {"notes": ["No conductivity was calculated, since the Boltzmann equation needs every phonon to be real.", "There are imaginary modes at 1 of the 6 wavevectors that were calculated. The lowest calculated mode is 12i cm⁻¹ at the zone-boundary point q = (1, 0, 0) ≡ (0, 1, 0). It has 29% of its kinetic energy on Se, 23% on Te, 19% on Y, 16% on Ag and 12% on Ca, and moves the atoms mostly along c. Ca moves furthest. So the crystal would probably distort at 0 K, unless zero-point motion prevents it. Heat can make such a structure stable, which harmonic phonons can't show."]}, "run_times": {"this_property": ["Our DFT code, r²SCAN+rVV10 single point (12 atoms, 96 k-points): 32 s on 4 vCPUs (Intel Xeon).", "Our DFT code, r²SCAN+rVV10 single point, 56 runs: from 10 s (12 atoms, 96 k-points) to 99 s (24 atoms, 48 k-points) on 16 vCPUs, summing to 34 min.", "Our DFT code, r²SCAN DFPT permittivity and Born charges with their ground state (12 atoms, 80 k-points, further k-points of its own for the field's response): 61 s on 16 vCPUs (AMD EPYC).", "phonopy, phonon spectrum and thermal properties from given force constants (12 atoms): 3 s on 4 vCPUs (AMD EPYC).", "phonopy, phonon density of states from given force constants (12 atoms): 3 s on 4 vCPUs (AMD EPYC).", "Together these used 9.5 vCPU-hours."]}}